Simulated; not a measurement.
{"formula": "K2NbBr2Cl4", "space_group": "C2/m", "property": "refractive index and optical absorption", "method": {"name": "r²SCAN+rVV10 by independent particles, moved to HSE06's gap, without excitons, local fields, phonons or spin–orbit coupling", "program": "dft", "known_error": "We have no test on magnets, and in our tests on 54 other crystals with direct gaps over 1.2 eV, it missed the refractive index measured below the gap by 3% on average."}, "notes": ["The onsets share the error of HSE06's gap. In our one test on a magnet of a 4d or 5d metal HSE06's gap was about 2 eV wider than the measured one, and in 44 magnetic insulators of 3d metals it missed by 0.7 eV on average.", "Coordinates of k are in the reciprocal axes of the conventional cell.", "The remaining notes are on the crystal's structure and ground state.", "Without a U, the gap in r²SCAN+rVV10 of a compound with moments on an open d shell can be several times too narrow.", "r²SCAN+rVV10 can choose the wrong magnetic order, or give one to a crystal that really has none."], "caution": "Some of these results are doubtful; see the notes after them.", "structure": {"cell": {"a": 12.545, "b": 6.897, "c": 7.064, "beta": 124.23}, "sites": [["K", "4i", 0.2487, 0, 0.7729], ["Nb", "2a", 0, 0, 0], ["Br", "4i", 0.2477, 0, 0.3032], ["Cl", "8j", 0.0268, 0.2437, 0.7857]], "relaxed_in": "r²SCAN+rVV10", "starting_structure": "a calculated one from the Alexandria database"}, "values": {"refractive_index_at_long_wavelengths": 1.93, "electronic_permittivity": 3.71, "refractive_index_at_589_nm": 1.74, "refractive_index_at_589_nm_by_polarisation": {"at 24° from a": 1.64, "at 10° from c": 1.76, "along b": 1.81}, "birefringence_at_long_wavelengths": 0.077, "birefringence_at_589_nm": 0.175, "abbe_number": null, "onset_of_direct_absorption_at_1_per_μm_eV": 1.61, "onset_above_band_gap_eV": 0.37, "onset_of_direct_absorption_at_10_per_μm_eV": 1.77, "direct_absorption_at_589_nm_per_μm": 0.2, "efficiency_of_an_ideal_solar_cell_0.5_μm_thick_by_direct_absorption_percent": 10.2}, "ground_state": {"method": "r²SCAN+rVV10", "program": "dft", "energy_above_hull_meV_per_atom": 3, "magnetic_order": "ferromagnetic", "kind_of_order_is_decided_in_this_method": false}, "notes_on_the_results": {"notes": ["Every transition is moved up by 1.12 eV, which makes the least direct gap 1.32 eV, as in HSE06. The band gap in HSE06 is 1.24 eV, and without phonons nothing is absorbed between the two.", "The transition across r²SCAN+rVV10's least direct gap, at the zone-boundary point k = (1, 0, 0), is forbidden or nearly so: its Kane energy 2|p|²/m is under 0.01 eV. The first transition at that point whose mean Kane energy is 1 eV or more lies 3.00 eV higher.", "The polarisations' onsets lie close together: their spread, from where one reaches 1 per μm to where all do, is 0.07 eV.", "Up to 8 eV, the mean ε₂, smoothed by 0.1 eV, has peaks of 2.1 at 1.8 eV, 2.9 at 4.5 eV and 3.5 at 6.8 eV.", "Light of 589 nm lies above the direct gap, so the index there is the real part of a complex one, which we haven't tested and which can change fast with the wavelength. The mean index rises by 0.7384 from 656 to 486 nm, for an Abbe number of 1.0, which doesn't count, since the crystal absorbs at or near those wavelengths.", "Sunlight (AM1.5G) offers 38.2 mA/cm² above the band gap of 1.24 eV, of which a film 500 nm thick on a mirror, with no reflection at its front, absorbs 12.2 by direct transitions. With only the radiative loss of a perfect absorber with that gap, a film's efficiency would be 10.2%. That is as uncertain as the absorption near the edge.", "The shift exceeds the gap that it corrects, so the strength of the absorption near the edge is uncertain. Where that absorption is strong, the index is uncertain too, even at long wavelengths. In a magnet one shift for all transitions is crude, and those within an ion's own shell, which colour many such crystals, are missing.", "The remaining notes are on the crystal's structure and ground state.", "The magnetic order is undecided, since the lowest states are too close to rank with confidence.", "The gap depends on the order: in r²SCAN+rVV10 and on the same k-points, another state, with opposed spins and no net moment, has a gap that is 0.29 eV wider."]}, "run_times": {"this_property": ["HSE06 single point with band energies (9 atoms, 3×3×3 k-mesh, bands at 6 k-points, spin-polarised): 11 s on 16 vCPUs (AMD EPYC).", "r²SCAN+rVV10 single point with independent-particle optics (9 atoms, 144 k-points, 36-point k-mesh for the optics, 88 bands, k·p interpolation between the k-points, spin-polarised): 25 s on 16 vCPUs (Intel Xeon).", "r²SCAN+rVV10 single point with independent-particle optics (9 atoms, 144 k-points, 1 k-point for the optics, 18 empty bands, spin-polarised): 29 s on 16 vCPUs (Intel Xeon).", "Together these used 17 vCPU-minutes."]}}